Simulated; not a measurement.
{"formula": "TlCu2O4", "space_group": "C2/c", "property": "band gap", "method": {"name": "HSE06, without phonons or spin–orbit coupling, but for the values that name the coupling", "program": "dft", "known_error": "In our tests on nine magnetic oxides of copper, HSE06's gap was always wider than the measured one, by 1.4 eV on average."}, "notes": ["HSE06's band edges were sought on its k-mesh, at points where the ground state's bands lie at or near their edges, and where its own levels pointed to a narrower gap. So a place that symmetry doesn't fix is usually taken from those bands, and is only rough.", "HSE06 can hold up moments and open a false gap in a compound of more than divalent copper that is really a metal.", "That is with the moments along c, and is only an estimate, since a magnet's band edges may be other states in the two methods.", "Coordinates of k are in the reciprocal axes of the conventional cell.", "The remaining notes are on the crystal's structure and ground state.", "r²SCAN can choose the wrong magnetic order, or give one to a crystal that really has none."], "structure": {"cell": {"a": 7.847, "b": 9.66, "c": 5.563, "beta": 133.53}, "sites": [["Tl", "4e", 0, 0.3744, 0.25], ["Cu", "4a", 0, 0, 0], ["Cu", "4c", 0.25, 0.25, 0], ["O", "8f", 0.1547, 0.174, 0.1922], ["O", "8f", 0.2126, 0.4208, 0.109]], "relaxed_in": "r²SCAN", "starting_structure": "a calculated one, made by putting other elements into a structure from the Materials Project or the Crystallography Open Database and relaxing it with the learned potential PET-OMat"}, "values": {"band_gap_eV": 1.59, "gap_type": "indirect", "valence_top_at": "zone-boundary point k = (0, 0, 0.5)", "conduction_bottom_at": "Γ", "least_direct_gap_eV": 1.78, "least_direct_gap_at": "near k = (0.12, 0.9, 0.07)", "band_gap_with_spin_orbit_eV": 1.59, "sizes_of_the_largest_moments_within_atomic_spheres_μB": {"Cu": 0.69}}, "ground_state": {"method": "r²SCAN", "program": "dft", "energy_above_hull_meV_per_atom": 0, "band_gap_eV": 0.25, "band_gap_with_spin_orbit_eV": 0.24, "magnetic_order": "antiferromagnetic"}, "notes_on_the_results": {"notes": ["Spin–orbit coupling doesn't change the gap in r²SCAN on this structure, and so is taken not to change HSE06's.", "The coupling changes the ground state's gap by at most a third, and on average narrows its direct gaps by under a third of the least one, so the bands are taken not to be inverted by it."]}, "run_times": {"this_property": ["HSE06 single point with band energies, 3 runs (14 atoms, 48 k-points, spin-polarised): from 34 s (bands at 16 k-points) to 77 s (bands at 6 k-points) on 16 vCPUs, summing to 2.5 min."]}}